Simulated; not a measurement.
{"material": "Ba₀.₅Sr₀.₅Zr₀.₂₅Ge₀.₇₅O₃/NaTaO₃ on Ba₀.₅Sr₀.₅Zr₀.₂₅Ge₀.₇₅O₃(001)", "family": "junctions of perovskite oxides", "design": {"substrate": "Ba0.5Sr0.5Zr0.25Ge0.75O3", "face": "001", "first": "Ba0.5Sr0.5Zr0.25Ge0.75O3", "second": "NaTaO3"}, "junction": "Ba₀.₅Sr₀.₅Zr₀.₂₅Ge₀.₇₅O₃/NaTaO₃ on Ba₀.₅Sr₀.₅Zr₀.₂₅Ge₀.₇₅O₃(001)", "structure": "perovskite", "substrate": "Ba₀.₅Sr₀.₅Zr₀.₂₅Ge₀.₇₅O₃", "face": "(001)", "method": {"program": "dft", "version": "0.2.0 for most permittivities and relaxations of superlattices", "settings": "PAW at 520 eV. Each layer is relaxed in r²SCAN as a strained bulk crystal. Its band edges are those of a dielectric-dependent hybrid, which is PBE0 with its share of exact exchange set once to the inverse of the layer's electronic permittivity in r²SCAN. r²SCAN adds the shifts from a finer k-mesh and from spin–orbit coupling. The potentials at the atoms of an r²SCAN superlattice line up the two layers, whose middles are held while the interfaces relax, and the barriers are the mean of its two interfaces'."}, "check_against_measurements": {"summary": "The barrier for holes was compared with five measured junctions (Schafranek et al., 2011; Treske et al., 2015; Baniecki et al., 2017; Kim et al., 2019; Hoffmann et al., 2026), which are too few for a verdict. Two of the five are photoemission values that their authors think 0.3 and 0.4 eV too small, and two more junctions were left out since laboratories disagree. Its mean error was 0.58 eV in a value, more than the measured values' mean size of 0.34 eV, and 0.43 eV in a change between two junctions, which beats predicting no change (0.73 eV) only through one of the five. Two barriers calculated as 1.1 eV were measured as 0.16 and 0.30 eV, and one calculated as −0.54 eV as 0.15 eV. HSE06, which hadn't been chosen beforehand, did better on the same five, with 0.37 eV in a value and 0.16 eV in a change. The barrier for electrons did worse than predicting no change, with a mean error of 1.2 eV on six junctions, whose values were derived from valence offsets and gaps, or from tunnelling fits that their authors call underestimates (Kim et al., 2017 and 2019; Cho et al., 2021). Alloys and the gaps are unchecked.", "properties": {"barrier for holes": {"bar": "missed, with too few cases, an error in a change of 0.43 eV, against a bar of 0.35 and 0.73 for predicting no change, and an error in a value of 0.58 eV, against a bar of 0.17", "least_change_taken_as_resolved": "0.75 eV"}}, "failed": {"barrier for electrons": "an error in a change of 0.83 eV, against a bar of 0.13 and 0.27 for predicting no change"}}, "warnings": "An alloy is one small ordered cell, the interfaces are undoped, and the atoms don't vibrate. Whether a layer could be grown, or would relax its strain, separate or take another structure, is untested. Each bulk layer keeps a centre of inversion, so a ferroelectric is calculated unpolarised. The superlattice's free planes can polarise. In five junctions with a titanate, barring their moves in the plane changed the r²SCAN line-up by up to 0.05 eV. Relaxed in the DFT code's r²SCAN, eleven alloys' lattice constants lay from 0.1% below to 0.8% above the interpolated ones, so an alloy's strains can be out by that much. Two B cations in equal amounts are in rock-salt order, whose gap may be far from a random alloy's. The layers share an AO plane at one interface and a BO₂ plane at the other, and the barriers are the mean of the two. Those planes leave no charge even where the cations' valences differ, so any electron gas is left out.", "definitions": "The barrier for electrons is the second layer's conduction edge less the first's, and that for holes is the first's valence edge less the second's. Of the four methods, the last is the result, and the only one that the check against measurements speaks of. The substrate only sets the lattice in the plane. Strain is positive under tension, against a lattice that in an alloy is interpolated linearly between calculated ones.", "barriers_from_the_first_layer_into_the_second_eV": {"r²SCAN": {"electrons": -0.183, "holes": 0.535}, "HSE06": {"electrons": -0.126, "holes": 0.398}, "dielectric-dependent hybrid": {"electrons": -0.144, "holes": 0.307}, "that hybrid with spin–orbit coupling": {"electrons": -0.271, "holes": 0.315}}, "calculated_alignment": "staggered (type II)", "layers": [{"material": "Ba₀.₅Sr₀.₅Zr₀.₂₅Ge₀.₇₅O₃", "is_an_ordered_model_of_an_alloy": true, "strains_along_the_cell_vectors_in_the_plane_percent": [0.0, 0.0], "principal_strains_in_the_plane_percent": [0.0, 0.0], "strain_along_the_growth_percent": 0.15, "mean_bonds_A": {"Zr–O": 2.074, "Ge–O": 1.934}, "mean_B_O_B_angles_degrees": {"in the plane": 177.8, "across the plane": 180.0}, "electronic_permittivity_r2scan": 4.38, "share_of_exact_exchange": 0.228, "orbitals_of_the_edges_r2scan": {"valence": {"O 2p": 0.999}, "conduction": {"O 2s": 0.177, "O 2p": 0.244, "Zr 5s": 0.031, "Zr 4d": 0.011, "Ge 4s": 0.513, "Ba 6s": 0.009, "Sr 5s": 0.006}}, "gap_eV": {"r²SCAN": 2.696, "HSE06": 3.751, "dielectric-dependent hybrid": 4.265, "that hybrid with spin–orbit coupling": 4.265}, "structure_before_relaxing_A": {"symbols": ["O", "O", "O", "O", "O", "O", "O", "O", "O", "O", "O", "O", "Zr", "Ge", "Ge", "Ge", "Ba", "Sr", "Ba", "Sr"], "cell": [[5.565, 0.0, 0.0], [0.0, 5.565, 0.0], [0.0, 0.0, 7.869]], "positions": [[1.252125, 1.530375, -0.196752], [4.034625, 1.252125, 0.196752], [1.530375, 4.312875, -0.196752], [4.312875, 4.034625, 0.196752], [0.278211, 0.0, 1.96725], [2.504289, 2.7825, 1.96725], [1.252125, 1.530375, 4.131252], [4.034625, 1.252125, 3.737748], [1.530375, 4.312875, 4.131252], [4.312875, 4.034625, 3.737748], [-0.278211, 0.0, 5.90175], [3.060711, 2.7825, 5.90175], [0.0, 0.0, 0.0], [2.7825, 2.7825, 0.0], [0.0, 0.0, 3.9345], [2.7825, 2.7825, 3.9345], [2.7825, 0.0, 1.96725], [0.0, 2.7825, 1.96725], [2.7825, 0.0, 5.90175], [0.0, 2.7825, 5.90175]]}, "structure_after_relaxing_A": {"symbols": ["O", "O", "O", "O", "O", "O", "O", "O", "O", "O", "O", "O", "Zr", "Ge", "Ge", "Ge", "Ba", "Sr", "Ba", "Sr"], "cell": [[5.565, 0.0, 0.0], [0.0, 5.565, 0.0], [4.4e-05, 3e-06, 7.88071]], "positions": [[1.44377, 1.481963, 7.880726], [4.121266, 1.481944, -6e-05], [1.443778, 4.083059, 7.880771], [4.121274, 4.083041, -1.5e-05], [-2.9e-05, 7e-06, 2.084238], [2.782617, 2.782497, 2.04162], [1.355467, 1.424107, 3.940307], [4.20949, 1.424038, 3.940397], [1.355554, 4.140966, 3.940314], [4.209576, 4.140897, 3.940404], [5.565073, -3e-06, 5.796473], [2.782427, 2.782507, 5.83909], [-0.0, 0.0, 0.0], [2.7825, 2.7825, 0.0], [2.2e-05, 2e-06, 3.940355], [2.782522, 2.782502, 3.940355], [2.782515, -9e-06, 2.037185], [-4.4e-05, 2.782486, 2.072402], [2.782528, 1.2e-05, 5.843525], [8.7e-05, 2.782518, 5.808308]]}}, {"material": "NaTaO₃", "is_an_ordered_model_of_an_alloy": false, "strains_along_the_cell_vectors_in_the_plane_percent": [1.37, 1.37], "principal_strains_in_the_plane_percent": [1.37, 1.37], "strain_along_the_growth_percent": -0.28, "mean_bonds_A": {"Ta–O": 1.988}, "mean_B_O_B_angles_degrees": {"in the plane": 161.1, "across the plane": 157.2}, "electronic_permittivity_r2scan": 4.75, "share_of_exact_exchange": 0.211, "orbitals_of_the_edges_r2scan": {"valence": {"O 2p": 0.997}, "conduction": {"O 2p": 0.009, "Ta 5d": 0.99}}, "gap_eV": {"r²SCAN": 3.048, "HSE06": 4.023, "dielectric-dependent hybrid": 4.428, "that hybrid with spin–orbit coupling": 4.309}, "structure_before_relaxing_A": {"symbols": ["O", "O", "O", "O", "O", "O", "O", "O", "O", "O", "O", "O", "Ta", "Ta", "Ta", "Ta", "Na", "Na", "Na", "Na"], "cell": [[5.565, 0.0, 0.0], [0.0, 5.565, 0.0], [0.0, 0.0, 7.70204]], "positions": [[1.252125, 1.530375, -0.192527], [4.034625, 1.252125, 0.192527], [1.530375, 4.312875, -0.192527], [4.312875, 4.034625, 0.192527], [0.278285, 0.0, 1.92551], [2.504215, 2.7825, 1.92551], [1.252125, 1.530375, 4.043547], [4.034625, 1.252125, 3.658493], [1.530375, 4.312875, 4.043547], [4.312875, 4.034625, 3.658493], [-0.278285, 0.0, 5.77653], [3.060785, 2.7825, 5.77653], [0.0, 0.0, 0.0], [2.7825, 2.7825, 0.0], [0.0, 0.0, 3.85102], [2.7825, 2.7825, 3.85102], [2.7825, 0.0, 1.92551], [0.0, 2.7825, 1.92551], [2.7825, 0.0, 5.77653], [0.0, 2.7825, 5.77653]]}, "structure_after_relaxing_A": {"symbols": ["O", "O", "O", "O", "O", "O", "O", "O", "O", "O", "O", "O", "Ta", "Ta", "Ta", "Ta", "Na", "Na", "Na", "Na"], "cell": [[5.565, 0.0, 0.0], [0.0, 5.565, 0.0], [0.0, 0.0, 7.743428]], "positions": [[1.263935, 1.51735, 7.469857], [4.046435, 1.26515, 0.273571], [1.518565, 4.29985, 7.469857], [4.301065, 4.04765, 0.273571], [0.386704, 0.049625, 1.935857], [2.395796, 2.832125, 1.935857], [1.263935, 1.51735, 4.145285], [4.046435, 1.26515, 3.598143], [1.518565, 4.29985, 4.145285], [4.301065, 4.04765, 3.598143], [5.178296, -0.049625, 5.807571], [3.169204, 2.732875, 5.807571], [0.0, -0.0, -0.0], [2.7825, 2.7825, -0.0], [0.0, -0.0, 3.871714], [2.7825, 2.7825, 3.871714], [2.815022, -0.091692, 1.935857], [-0.032522, 2.690808, 1.935857], [2.749978, 0.091692, 5.807571], [0.032522, 2.874192, 5.807571]]}}], "superlattice": {"thicknesses_A": {"Ba₀.₅Sr₀.₅Zr₀.₂₅Ge₀.₇₅O₃": 21.7, "NaTaO₃": 25.2}, "atoms_held": [1, 3, 6, 8, 11, 14, 17, 20, 23, 26, 29, 31, 34, 36, 39, 42, 45, 48, 51, 53, 56, 59, 63, 66, 70, 73, 76, 79, 82, 85, 89, 92, 95, 98, 102, 105, 108, 111, 115, 118], "structure_before_relaxing_A": {"symbols": ["O", "O", "O", "O", "O", "O", "O", "O", "O", "O", "O", "O", "O", "O", "O", "O", "O", "O", "O", "O", "O", "O", "O", "O", "O", "O", "O", "O", "O", "O", "O", "O", "O", "Zr", "Zr", "Zr", "Ge", "Ge", "Ge", "Ge", "Ge", "Ge", "Ge", "Ge", "Ba", "Ba", "Ba", "Sr", "Sr", "Sr", "Ba", "Ba", "Sr", "Sr", "Sr", "O", "O", "O", "O", "O", "O", "O", "O", "O", "O", "O", "O", "O", "O", "O", "O", "O", "O", "O", "O", "O", "O", "O", "O", "O", "O", "O", "O", "O", "O", "O", "O", "O", "O", "O", "O", "O", "O", "O", "Ta", "Ta", "Ta", "Ta", "Ta", "Ta", "Ta", "Ta", "Ta", "Ta", "Ta", "Ta", "Ta", "Na", "Na", "Na", "Na", "Na", "Na", "Na", "Na", "Na", "Na", "Na", "Na", "Na"], "cell": [[5.565, 0.0, 0.0], [0.0, 5.565, 0.0], [0.000121, 8e-06, 46.838094]], "positions": [[1.443726, 1.48196, 1.6e-05], [1.44377, 1.481963, 7.880726], [1.443814, 1.481966, 15.761436], [4.12131, 1.481947, 7.88065], [4.121354, 1.48195, 15.76136], [1.443734, 4.083056, 6.1e-05], [1.443778, 4.083059, 7.880771], [1.443822, 4.083062, 15.761481], [4.121318, 4.083044, 7.880695], [4.121362, 4.083047, 15.761405], [5.564971, 7e-06, 2.084238], [5.565015, 1e-05, 9.964948], [5.9e-05, 1.3e-05, 17.845658], [2.782617, 2.782497, 2.04162], [2.782661, 2.7825, 9.92233], [2.782705, 2.782503, 17.80304], [1.355467, 1.424107, 3.940307], [1.355511, 1.42411, 11.821017], [1.355555, 1.424113, 19.701727], [4.20949, 1.424038, 3.940397], [4.209534, 1.424041, 11.821107], [4.209578, 1.424044, 19.701817], [1.355554, 4.140966, 3.940314], [1.355598, 4.140969, 11.821024], [1.355642, 4.140972, 19.701734], [4.209576, 4.140897, 3.940404], [4.20962, 4.1409, 11.821114], [4.209664, 4.140903, 19.701824], [7.3e-05, 5.564997, 5.796473], [0.000117, 5.565, 13.677183], [2.782427, 2.782507, 5.83909], [2.782471, 2.78251, 13.7198], [2.782515, 2.782513, 21.60051], [0.0, -0.0, -0.0], [4.4e-05, 3e-06, 7.88071], [8.8e-05, 6e-06, 15.76142], [2.782544, 2.782503, 7.88071], [2.782588, 2.782506, 15.76142], [2.2e-05, 2e-06, 3.940355], [6.6e-05, 5e-06, 11.821065], [0.00011, 8e-06, 19.701775], [2.782522, 2.782502, 3.940355], [2.782566, 2.782505, 11.821065], [2.78261, 2.782508, 19.701775], [2.782515, 5.564991, 2.037185], [2.782559, 5.564994, 9.917895], [2.782603, 5.564997, 17.798605], [5.564956, 2.782486, 2.072402], [5.565, 2.782489, 9.953112], [5.565044, 2.782492, 17.833822], [2.782528, 1.2e-05, 5.843525], [2.782572, 1.5e-05, 13.724235], [8.7e-05, 2.782518, 5.808308], [0.000131, 2.782521, 13.689018], [0.000175, 2.782524, 21.569728], [1.264056, 1.517358, 23.334238], [1.264056, 1.517358, 31.077667], [1.264056, 1.517358, 38.821094], [4.046556, 1.265158, 23.88138], [4.046556, 1.265158, 31.624809], [4.046556, 1.265158, 39.368236], [4.046435, 1.26515, 0.273571], [1.518686, 4.299858, 23.334238], [1.518686, 4.299858, 31.077667], [1.518686, 4.299858, 38.821094], [4.301186, 4.047658, 23.88138], [4.301186, 4.047658, 31.624809], [4.301186, 4.047658, 39.368236], [4.301065, 4.04765, 0.273571], [0.386825, 0.049633, 25.543667], [0.386825, 0.049633, 33.287095], [0.386825, 0.049633, 41.030522], [2.395917, 2.832133, 25.543667], [2.395917, 2.832133, 33.287095], [2.395917, 2.832133, 41.030522], [1.264056, 1.517358, 27.753094], [1.264056, 1.517358, 35.496523], [1.264056, 1.517358, 43.23995], [4.046556, 1.265158, 27.205952], [4.046556, 1.265158, 34.949381], [4.046556, 1.265158, 42.692808], [1.518686, 4.299858, 27.753094], [1.518686, 4.299858, 35.496523], [1.518686, 4.299858, 43.23995], [4.301186, 4.047658, 27.205952], [4.301186, 4.047658, 34.949381], [4.301186, 4.047658, 42.692808], [5.178417, 5.515383, 21.671952], [5.178417, 5.515383, 29.41538], [5.178417, 5.515383, 37.158808], [5.178417, 5.515383, 44.902236], [3.169325, 2.732883, 29.41538], [3.169325, 2.732883, 37.158808], [3.169325, 2.732883, 44.902236], [0.000121, 8e-06, 23.60781], [0.000121, 8e-06, 31.351238], [0.000121, 8e-06, 39.094666], [2.782621, 2.782508, 23.60781], [2.782621, 2.782508, 31.351238], [2.782621, 2.782508, 39.094666], [2.7825, 2.7825, 0.0], [0.000121, 8e-06, 27.479524], [0.000121, 8e-06, 35.222952], [0.000121, 8e-06, 42.96638], [2.782621, 2.782508, 27.479524], [2.782621, 2.782508, 35.222952], [2.782621, 2.782508, 42.96638], [2.815143, 5.473316, 25.543667], [2.815143, 5.473316, 33.287095], [2.815143, 5.473316, 41.030522], [5.532599, 2.690816, 25.543667], [5.532599, 2.690816, 33.287095], [5.532599, 2.690816, 41.030522], [2.750099, 0.0917, 21.671952], [2.750099, 0.0917, 29.41538], [2.750099, 0.0917, 37.158808], [2.750099, 0.0917, 44.902236], [0.032643, 2.8742, 29.41538], [0.032643, 2.8742, 37.158808], [0.032643, 2.8742, 44.902236]]}, "structure_after_relaxing_A": {"symbols": ["O", "O", "O", "O", "O", "O", "O", "O", "O", "O", "O", "O", "O", "O", "O", "O", "O", "O", "O", "O", "O", "O", "O", "O", "O", "O", "O", "O", "O", "O", "O", "O", "O", "Zr", "Zr", "Zr", "Ge", "Ge", "Ge", "Ge", "Ge", "Ge", "Ge", "Ge", "Ba", "Ba", "Ba", "Sr", "Sr", "Sr", "Ba", "Ba", "Sr", "Sr", "Sr", "O", "O", "O", "O", "O", "O", "O", "O", "O", "O", "O", "O", "O", "O", "O", "O", "O", "O", "O", "O", "O", "O", "O", "O", "O", "O", "O", "O", "O", "O", "O", "O", "O", "O", "O", "O", "O", "O", "O", "Ta", "Ta", "Ta", "Ta", "Ta", "Ta", "Ta", "Ta", "Ta", "Ta", "Ta", "Ta", "Ta", "Na", "Na", "Na", "Na", "Na", "Na", "Na", "Na", "Na", "Na", "Na", "Na", "Na"], "cell": [[5.565, 0.0, 0.0], [0.0, 5.565, 0.0], [0.000121, 8e-06, 46.838094]], "positions": [[1.191723, 1.719616, -0.025268], [1.44377, 1.481963, 7.880726], [1.438608, 1.48307, 15.757656], [4.12131, 1.481947, 7.88065], [4.115453, 1.482257, 15.785352], [1.716719, 4.425747, -0.153293], [1.443778, 4.083059, 7.880771], [1.440476, 4.084012, 15.753334], [4.121318, 4.083044, 7.880695], [4.117059, 4.081335, 15.781029], [5.629549, 0.027663, 2.129556], [5.565015, 1e-05, 9.964948], [0.030959, -0.011652, 17.865536], [2.682763, 2.791448, 2.085847], [2.782661, 2.7825, 9.92233], [2.716367, 2.788545, 17.816458], [1.371394, 1.420722, 4.023884], [1.355511, 1.42411, 11.821017], [1.372328, 1.404984, 19.785203], [4.204415, 1.444913, 3.960249], [4.209534, 1.424041, 11.821107], [4.221498, 1.438361, 19.659707], [1.344666, 4.123485, 4.015182], [1.355598, 4.140969, 11.821024], [1.367262, 4.149736, 19.804985], [4.194885, 4.142577, 3.953762], [4.20962, 4.1409, 11.821114], [4.202029, 4.145202, 19.689236], [-0.018305, 5.565367, 5.808315], [0.000117, 5.565, 13.677183], [2.806545, 2.787061, 5.878826], [2.782471, 2.78251, 13.7198], [2.900164, 2.736965, 21.592471], [0.01019, 0.014372, -0.03082], [4.4e-05, 3e-06, 7.88071], [-0.000472, -7.7e-05, 15.776825], [2.782544, 2.782503, 7.88071], [2.776255, 2.783112, 15.762062], [0.011868, -0.007026, 3.962773], [6.6e-05, 5e-06, 11.821065], [-0.00712, 0.008376, 19.737171], [2.769694, 2.778956, 3.996212], [2.782566, 2.782505, 11.821065], [2.796693, 2.780759, 19.696613], [2.794975, 5.557283, 2.113688], [2.782559, 5.564994, 9.917895], [2.780049, 5.565636, 17.845369], [5.574959, 2.755171, 2.177515], [5.565, 2.782489, 9.953112], [5.575322, 2.787729, 17.835858], [2.784724, -0.000828, 5.873423], [2.782572, 1.5e-05, 13.724235], [-0.011246, 2.780758, 5.851084], [0.000131, 2.782521, 13.689018], [-0.001855, 2.793715, 21.460342], [1.170278, 1.619388, 23.455459], [1.264056, 1.517358, 31.077667], [1.261904, 1.519115, 38.795087], [3.997969, 1.228369, 23.732072], [4.046556, 1.265158, 31.624809], [4.042946, 1.266859, 39.358318], [3.931184, 1.223357, 0.124347], [1.586968, 4.38042, 23.368714], [1.518686, 4.299858, 31.077667], [1.516214, 4.298397, 38.808019], [4.376779, 3.98275, 23.684546], [4.301186, 4.047658, 31.624809], [4.295599, 4.049511, 39.365047], [4.413623, 3.905836, 0.267485], [0.293736, 0.01404, 25.507746], [0.386825, 0.049633, 33.287095], [0.399664, 0.07237, 40.998458], [2.503568, 2.87457, 25.504848], [2.395917, 2.832133, 33.287095], [2.377584, 2.818874, 41.009296], [1.235539, 1.54353, 27.672524], [1.264056, 1.517358, 35.496523], [1.246484, 1.546996, 43.216739], [4.008528, 1.220575, 27.210337], [4.046556, 1.265158, 34.949381], [4.031964, 1.255382, 42.683652], [1.551416, 4.326002, 27.706188], [1.518686, 4.299858, 35.496523], [1.561063, 4.334347, 43.170053], [4.348769, 3.999999, 27.238333], [4.301186, 4.047658, 34.949381], [4.322293, 4.026133, 42.647328], [5.411194, 5.586247, 21.600639], [5.20155, 5.522117, 29.405035], [5.178417, 5.515383, 37.158808], [5.210812, 5.456912, 44.824094], [3.144227, 2.720958, 29.404411], [3.169325, 2.732883, 37.158808], [3.10273, 2.767709, 44.884777], [0.029624, -0.022667, 23.553871], [0.000121, 8e-06, 31.351238], [-0.006064, -0.006482, 39.087815], [2.779917, 2.754878, 23.543718], [2.782621, 2.782508, 31.351238], [2.772317, 2.774615, 39.07918], [2.825822, 2.80944, -0.033776], [-0.008094, 0.004792, 27.463306], [0.000121, 8e-06, 35.222952], [0.030525, 0.008101, 42.940007], [2.79383, 2.792139, 27.457931], [2.782621, 2.782508, 35.222952], [2.79978, 2.79067, 42.917697], [2.785283, 5.462723, 25.499711], [2.815143, 5.473316, 33.287095], [2.817958, 5.466411, 41.01153], [5.572092, 2.692565, 25.515629], [5.532599, 2.690816, 33.287095], [5.533079, 2.67865, 41.003596], [2.795017, -0.011115, 21.370823], [2.754641, 0.101628, 29.401174], [2.750099, 0.0917, 37.158808], [2.82196, 0.083741, 44.831937], [0.032886, 2.877719, 29.395111], [0.032643, 2.8742, 37.158808], [0.019656, 2.895689, 44.878415]]}}, "run_times": ["r²SCAN relaxation of a strained layer in the DFT code, 4 runs (20 atoms): 20 to 64 s each on 16 vCPUs (AMD EPYC).", "r²SCAN bands and permittivity of a strained layer in the DFT code (20 atoms): 365 s on 16 vCPUs (AMD EPYC).", "r²SCAN, HSE06, dielectric-dependent hybrid and spin–orbit levels of a strained layer in the DFT code, 2 runs (20 atoms): 90 to 308 s each on 16 vCPUs (AMD EPYC, Intel Xeon).", "r²SCAN bands and permittivity of a strained layer in the DFT code (20 atoms): 57 s on 16 vCPUs (AMD EPYC).", "r²SCAN relaxation of the superlattice (120 atoms): 334 s on 16 vCPUs (Intel Xeon)."]}